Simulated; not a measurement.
{"formula": "Y4Ni3RuSi4", "space_group": "P-4m2", "property": "relaxed structure and formation energy", "method": {"name": "r²SCAN", "program": "dft", "known_error": "On alloys and other crystals with few anions or none in our tests, it missed measured formation enthalpies by 0.05 eV per atom and volumes by 1.5% on average. Its competing phases and elements may have used any of our builds. Put on one zero, their energies agreed within 0.13 meV per atom in nine of ten, but about one magnetic run in fifty ended in another state."}, "notes": ["A learned potential took the relaxation's first steps, and DFT finished it. No distortion of lower symmetry was looked for, except any that an order of spins or orbitals brings, so the crystal may be unstable against one.", "The hull is built from a list of measured and predicted phases of these elements, in the same method. Most of those were relaxed by a learned potential and then loosely by DFT, which in a few left the potential's cell as it was.", "In our tests the cohesive energies of 22 transition metals missed by 0.4 eV per atom on average, and a compound carries its elements' errors in proportion.", "The states at the Fermi level are averaged over about 0.1 eV.", "A label such as Y1 counts that element's sites, in the structure's order.", "Our list of phases has no other structure of this formula, so none was compared."], "caution": "Some of these results are doubtful; see the notes after them.", "structure": {"cell": {"a": 4.008, "c": 13.39}, "sites": [["Y", "2g", 0, 0.5, 0.1559], ["Y", "2g", 0, 0.5, 0.6673], ["Ni", "1a", 0, 0, 0], ["Ni", "1b", 0.5, 0.5, 0], ["Ni", "1c", 0.5, 0.5, 0.5], ["Ru", "1d", 0, 0, 0.5], ["Si", "2g", 0, 0.5, 0.401], ["Si", "2g", 0, 0.5, 0.9083]], "relaxed_in": "r²SCAN", "before_relaxation": {"source": "a calculated one, made by putting other elements into a structure from the Materials Project or the Crystallography Open Database and relaxing it with the learned potential PET-OMat", "space_group": "P-4m2", "cell": {"a": 4.014, "c": 13.379}, "sites": [["Y", "2g", 0, 0.5, 0.1579], ["Y", "2g", 0, 0.5, 0.6681], ["Ni", "1a", 0, 0, 0], ["Ni", "1b", 0.5, 0.5, 0], ["Ni", "1c", 0.5, 0.5, 0.5], ["Ru", "1d", 0, 0, 0.5], ["Si", "2g", 0, 0.5, 0.3987], ["Si", "2g", 0, 0.5, 0.9048]]}}, "values": {"formation_energy_eV_per_atom": -0.817, "energy_above_hull_meV_per_atom": 33, "cohesive_energy_eV_per_atom": 5.43, "band_gap_eV": 0.0, "states_at_fermi_level_per_eV_per_atom": 0.66, "unenhanced_sommerfeld_coefficient_mJ_per_K2_per_mol_of_atoms": 1.56, "density_g_per_cm3": 5.75, "volume_Å3_per_atom": 17.92, "magnetic_order": "ferromagnetic", "kind_of_order_is_decided_in_this_method": false, "net_moment_μB_per_formula_unit": 1.2, "dimensions_of_bonding": 3, "is_polar": false, "nearest_neighbours_Å": {"Ni–Si": 2.35, "Ru–Si": 2.4, "Y–Ni": 2.89, "Y–Si": 2.96}, "neighbours": {"Y1": "4 Ni at 2.89 Å, 6 Si (4 at 2.96, 1 at 3.28 and 1 at 3.31 Å) and 4 Y at 3.69 Å", "Y2": "6 Si (4 at 2.98, 1 at 3.23 and 1 at 3.57 Å), 2 Ni at 3.01 Å, 2 Ru at 3.01 Å and 4 Y at 3.69 Å", "Ni1 and Ni2": "4 Si at 2.35 Å, 4 Ni at 2.83 Å and 4 Y at 2.89 Å", "Ni3": "4 Si at 2.40 Å, 4 Ru at 2.83 Å and 4 Y at 3.01 Å", "Ru": "4 Si at 2.40 Å, 4 Ni at 2.83 Å and 4 Y at 3.01 Å", "Si1": "2 Ni at 2.40 Å, 2 Ru at 2.40 Å and 5 Y (4 at 2.98 and 1 at 3.28 Å) [1 more Y at 3.57 Å]", "Si2": "4 Ni at 2.35 Å and 6 Y (4 at 2.96, 1 at 3.23 and 1 at 3.31 Å)"}, "shortest_distances_of_other_pairs_Å": {"Si–Si": 3.75}, "lowest_mixture_of_other_formulas": [{"formula": "YNiSi", "space_group": "I4_1md", "share_of_atoms": 0.75, "formation_energy_eV_per_atom": -0.839, "structure_is_by_analogy": true}, {"formula": "YRuSi", "space_group": "P4/nmm", "share_of_atoms": 0.25, "formation_energy_eV_per_atom": -0.886, "structure_is_by_analogy": true}], "energy_above_that_mixture_meV_per_atom": 33}, "notes_on_the_results": {"notes": ["The formation energy is relative to hcp Y (ferromagnetic in r²SCAN, unlike the real metal; the moments lower that metal by about 40 meV per Y atom), ferromagnetic fcc Ni, hcp Ru and diamond Si.", "The magnetic order is undecided, since a rougher run with opposed spins, which are slight within the atomic spheres, ended near or below parallel spins and wasn't followed up. DFT often gives a metal weak moments that the real one lacks, so this one's may not be real."]}, "run_times": {"relaxation_and_ground_state": ["The learned potential PET-OMat, first guess at the structure, which DFT may not use (12 atoms): 7 s on 4 vCPUs (AMD EPYC).", "r²SCAN single point, 9 runs: from 11 s (12 atoms, 144 k-points, light settings) to 4.2 min (24 atoms, 72 k-points, spin-polarised, light settings) on 4 vCPUs, summing to 9.6 min.", "r²SCAN single point (24 atoms, 72 k-points, spin-polarised, light settings): 73 s on 16 vCPUs (Intel Xeon).", "r²SCAN relaxation, 2 runs (12 atoms, 5 steps): 22 s (243 k-points) and 83 s (196 k-points, spin-polarised) on 4 vCPUs.", "r²SCAN single point with band energies (12 atoms, 432 k-points, bands at 123 k-points, spin-polarised): 43 s on 16 vCPUs (AMD EPYC).", "Together these used 77 vCPU-minutes."]}}